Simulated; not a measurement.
{"formula": "BaAg2InGa", "space_group": "Imm2", "property": "relaxed structure and formation energy", "method": {"name": "r²SCAN", "program": "dft", "known_error": "On alloys and other crystals with few anions or none in our tests, it missed measured formation enthalpies by 0.05 eV per atom and volumes by 1.5% on average. Its competing phases and elements may have used any of our builds. Put on one zero, their energies agreed within 0.13 meV per atom in nine of ten, but about one magnetic run in fifty ended in another state."}, "notes": ["A learned potential took the relaxation's first steps, and DFT finished it. No distortion of lower symmetry was looked for, except any that an order of spins or orbitals brings, so the crystal may be unstable against one.", "The hull is built from a list of measured and predicted phases of these elements, in the same method. Most of those were relaxed by a learned potential and then loosely by DFT, which in a few left the potential's cell as it was.", "In our tests the cohesive energies of 22 transition metals missed by 0.4 eV per atom on average, and a compound carries its elements' errors in proportion.", "The states at the Fermi level are averaged over about 0.1 eV.", "A label such as Ag1 counts that element's sites, in the structure's order.", "The formation energy is relative to bcc Ba, fcc Ag, tetragonal In and α-Ga.", "Our list of phases has no other structure of this formula, so none was compared."], "values": {"formation_energy_eV_per_atom": -0.358, "energy_above_hull_meV_per_atom": 17, "cohesive_energy_eV_per_atom": 2.96, "band_gap_eV": 0.0, "states_at_fermi_level_per_eV_per_atom": 0.36, "unenhanced_sommerfeld_coefficient_mJ_per_K2_per_mol_of_atoms": 0.85, "density_g_per_cm3": 7.1, "volume_Å3_per_atom": 25.15, "magnetic_order": "none", "dimensions_of_bonding": 3, "is_polar": true, "nearest_neighbours_Å": {"Ag–Ga": 2.65, "In–Ga": 2.76, "Ba–Ag": 3.54}, "neighbours": {"Ba": "8 Ag (2 at 3.54, 4 at 3.58 and 2 at 3.81 Å), 4 Ga at 3.61 Å and 4 In (2 at 3.67 and 2 at 3.68 Å)", "Ag1": "1 Ga at 2.65 Å, 2 In at 2.82 Å, 2 Ag at 2.90 Å and 4 Ba at 3.58 Å", "Ag2": "2 Ga at 2.70 Å, 2 Ag at 2.90 Å, 4 In at 3.34 Å and 4 Ba (2 at 3.54 and 2 at 3.81 Å) [distorted cuboctahedron]", "In": "2 Ga at 2.76 Å, 6 Ag (2 at 2.82 and 4 at 3.34 Å) and 4 Ba (2 at 3.67 and 2 at 3.68 Å) [distorted cuboctahedron]", "Ga": "3 Ag (1 at 2.65 and 2 at 2.70 Å), 2 In at 2.76 Å and 4 Ba at 3.61 Å"}, "lowest_mixture_of_other_formulas": [{"formula": "BaAg5In", "space_group": "Pnma", "share_of_atoms": 0.467, "formation_energy_eV_per_atom": -0.213, "structure_is_from": "Alexandria"}, {"formula": "BaAgGa3", "space_group": "Cmcm", "share_of_atoms": 0.333, "formation_energy_eV_per_atom": -0.433, "structure_is_by_analogy": true}, {"formula": "BaIn2", "space_group": "Imma", "share_of_atoms": 0.2, "formation_energy_eV_per_atom": -0.655, "structure_is_from": "the Materials Project"}], "energy_above_that_mixture_meV_per_atom": 17}, "structure": {"cell": {"a": 4.701, "b": 4.747, "c": 11.271}, "sites": [["Ba", "2a", 0, 0, 0], ["Ag", "2a", 0, 0, 0.3853], ["Ag", "2b", 0, 0.5, 0.735], ["In", "2b", 0, 0.5, 0.2496], ["Ga", "2a", 0, 0, 0.6208]], "relaxed_in": "r²SCAN", "before_relaxation": {"source": "a calculated one from the Alexandria database", "space_group": "Imm2", "cell": {"a": 4.751, "b": 4.764, "c": 11.427}, "sites": [["Ba", "2a", 0, 0, 0], ["Ag", "2a", 0, 0, 0.386], ["Ag", "2b", 0, 0.5, 0.7343], ["In", "2b", 0, 0.5, 0.2499], ["Ga", "2a", 0, 0, 0.6191]]}}, "notes_on_the_results": {"notes": ["No lower state came from starting with parallel spins."]}, "run_times": {"relaxation_and_ground_state": ["The learned potential PET-MAD, first guess at the structure, which DFT may not use (5 atoms): 17 s on 4 vCPUs (AMD EPYC).", "r²SCAN single point, 5 runs (5 atoms): from 12 s (75 k-points, spin-polarised) to 35 s (864 k-points) on 4 vCPUs (AMD EPYC), summing to 1.7 min.", "r²SCAN relaxation (5 atoms, 288 k-points, 6 steps): 31 s on 4 vCPUs (AMD EPYC).", "r²SCAN single point with band energies (5 atoms, 432 k-points, bands at 258 k-points): 40 s on 4 vCPUs (AMD EPYC).", "Together these used 13 vCPU-minutes."]}}